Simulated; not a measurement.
{"formula": "Na3Cr2TiSe6", "space_group": "C2/m", "property": "Bader charges", "method": {"name": "r²SCAN, with Bader's analysis of the density", "program": "our DFT code", "known_error": "In our tests on over 100 crystals, our DFT code's and VASP's mean charges of an element differed by 0.01 e in the median, and by about 0.3 e at most, in perchlorates, where our DFT code's match a calculation with all the electrons."}, "notes": ["A Bader charge is not an oxidation state: in a salt it's usually smaller, and in an alloy it also counts how the atoms share the space.", "Our own script averages the atoms' charges, and gives any maximum of the density on a bond between two like atoms of a non-metal or metalloid to those atoms.", "The remaining notes are on the crystal's structure and ground state.", "r²SCAN can choose the wrong magnetic order, or give one to a crystal that really has none."], "caution": "The crystal's structure or ground state is in some doubt; see the notes after the results.", "values": {"mean_charges_e": {"Na": 0.85, "Cr": 1.29, "Ti": 1.65, "Se": -1.13}, "mean_basin_volumes_Å3": {"Na": 9.4, "Cr": 10.9, "Ti": 10.7, "Se": 32.0}}, "structure": {"cell": {"a": 6.588, "b": 11.272, "c": 7.142, "beta": 107.65}, "sites": [["Na", "2a", 0, 0, 0], ["Na", "4g", 0, 0.3347, 0], ["Cr", "4h", 0, 0.1674, 0.5], ["Ti", "2d", 0, 0.5, 0.5], ["Se", "4i", 0.2273, 0, 0.7058], ["Se", "8j", 0.2399, 0.3307, 0.7069]], "relaxed_in": "r²SCAN", "starting_structure": "a calculated one from the Alexandria database"}, "ground_state": {"method": "r²SCAN", "program": "our DFT code", "energy_above_hull_meV_per_atom": 12, "magnetic_order": "ferromagnetic", "kind_of_order_is_decided_in_this_method": false}, "notes_on_the_results": {"notes": ["The remaining notes are on the crystal's structure and ground state.", "The magnetic order is undecided, since the lowest states are too close to rank with confidence.", "The gap depends on the order: in r²SCAN and on the same k-points, another state, with opposed spins and no net moment, has a gap that is 0.08 eV wider.", "Calculated moments can open a gap as narrow as this crystal's in one that is really a metal, as r²SCAN's do in TaSe₂, though a real gap may also be wider."]}, "run_times": {"this_property": ["Our DFT code, r²SCAN single point with Bader charges (12 atoms, 192 k-points, spin-polarised): 64 s on 16 vCPUs (Intel Xeon)."]}}